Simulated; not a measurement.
{"formula": "C4H9Br3FMnN", "space_group": "P2_1", "property": "effective masses", "method": {"name": "r²SCAN+rVV10 without spin–orbit coupling or phonons, as the bare bands' conductivity masses, averaged over each edge's carriers at 300 K", "program": "The DFT code and BoltzTraP2 26.3.1"}, "notes": ["A carrier's mass is the harmonic mean over directions.", "The distance to the next band is the least at one k-point, among the states within 0.1 eV of the edge.", "The moments are held in their order, which a real crystal may have lost at 300 K. Another order, even of nearly the same energy, can halve or double a heavy mass.", "Values are capped at 50 mₑ. A heavier mass is only rough, and the interpolation's noise can make it far too light.", "Coordinates of k are in the reciprocal axes of the conventional cell.", "The remaining notes are on the crystal's structure and ground state.", "Without a U, the gap in r²SCAN+rVV10 of a compound with moments on an open d shell can be several times too narrow.", "r²SCAN+rVV10 can choose the wrong magnetic order, or give one to a crystal that really has none."], "caution": "Some of these results are doubtful; see the notes after them.", "values": {"electron_mass_mₑ": 16, "electron_masses_by_direction_mₑ": {"along a": 6.1, "along b": 45, "normal to the ab plane": "over 50"}, "electron_density_of_states_mass_mₑ": 11, "effective_density_of_conduction_states_at_300_K_per_cm3": 9.2e+20, "conduction_bottom_at": "zone-boundary point k = (0, 0.5, 0.5)", "distance_to_the_next_conduction_band_of_its_spin_eV": 0.01, "hole_mass_mₑ": 6.5, "hole_masses_by_direction_mₑ": {"along a": 2.8, "along b": 10, "normal to the ab plane": "over 50"}, "hole_density_of_states_mass_mₑ": 7.1, "effective_density_of_valence_states_at_300_K_per_cm3": 4.7e+20, "valence_top_at": "Γ", "distance_to_the_next_valence_band_of_its_spin_eV": 0.03}, "structure": {"cell": {"a": 7.779, "b": 6.657, "c": 9.37, "beta": 111.02}, "sites": [["N", "2a", 0.1187, -0.0042, 0.2276], ["H", "2a", 0.0028, 0.4204, 0.8261], ["H", "2a", 0.0558, 0.7314, 0.7584], ["H", "2a", 0.1029, 0.2982, 0.1517], ["H", "2a", 0.1456, 0.7772, 0.4019], ["H", "2a", 0.1848, 0.3992, 0.4527], ["H", "2a", 0.1963, 0.9784, 0.16], ["H", "2a", 0.3317, 0.0665, 0.6043], ["H", "2a", 0.3573, 0.869, 0.3922], ["H", "2a", 0.3607, 0.2881, 0.3983], ["Mn", "2a", 0.5007, 0.864, 0.9979], ["C", "2a", 0.0851, 0.2166, 0.2457], ["C", "2a", 0.2188, 0.909, 0.3852], ["C", "2a", 0.2212, 0.0788, 0.493], ["C", "2a", 0.2234, 0.2671, 0.4029], ["Br", "2a", 0.2094, 0.1221, 0.8889], ["Br", "2a", 0.3172, 0.6161, 0.1155], ["Br", "2a", 0.4025, 0.6125, 0.7565], ["F", "2a", 0.0533, 0.0737, 0.5176]], "relaxed_in": "r²SCAN+rVV10", "starting_structure": "a calculated one from the Open Quantum Materials Database"}, "ground_state": {"method": "r²SCAN+rVV10", "program": "dft", "energy_above_hull_meV_per_atom": 99, "magnetic_order": "antiferromagnetic"}, "notes_on_the_results": {"notes": ["Electrons, whose edge lies at the zone-boundary point k = (0, 0.5, 0.5): 6.13 mₑ along a, 44.6 along b and 630 normal to the ab plane, with a harmonic mean of 16.0. Their density-of-states mass, with all bands and valleys, is 11.0 mₑ. At the edge's own wavevector, the next band of its spin lies 0.10 eV higher. Among the states within 0.1 eV of the edge, that vertical distance falls to about 0.01 eV.", "Holes, whose edge lies at Γ: 2.78 mₑ along a, 9.98 along b and 670 normal to the ab plane, with a harmonic mean of 6.50. Their density-of-states mass, with all bands and valleys, is 7.10 mₑ. At the edge's own wavevector, the next band of its spin lies 0.14 eV lower. Among the states within 0.1 eV of the edge, that vertical distance falls to about 0.03 eV."], "on_the_method": {"known_error": "We have no test on magnets or on bands as narrow as its electrons' and holes', whose masses depend strongly on the functional, and whose real carriers often hop as small polarons."}}, "run_times": {"this_property": ["r²SCAN+rVV10 single point with band energies, 4 runs (38 atoms, 100 k-points, spin-polarised): from 55 s (bands at 74 k-points) to 4.1 min (bands at 320 k-points) on 16 vCPUs, summing to 10 min.", "BoltzTraP2, band interpolation and Boltzmann transport (38 atoms, 10 bands, 330 irreducible k-points): 5 s on 4 vCPUs (AMD EPYC).", "Together these used 2.8 vCPU-hours."]}}